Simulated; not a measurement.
{"formula": "HgC4N2H4Cl2", "space_group": "C2/m", "property": "spin–orbit splittings at the band edges", "method": {"name": "r²SCAN with spin–orbit coupling", "program": "dft", "known_error": "In our tests on 11 semiconductors with no atom heavier than tellurium, r²SCAN's split-off energies were typically 5% under the measured ones (in Carrier and Wei, arXiv:cond-mat/0403409), while its gaps are usually too narrow, and its spin splittings have had only one test against measurement (Sakano et al., arXiv:1205.3005)."}, "notes": ["The bands, and so the gap, were made self-consistent with spin–orbit coupling, with no atom moved.", "The crystal has an inversion, which with time reversal keeps every level twofold, so no band's spins are split.", "Coordinates of k are in the reciprocal axes of the conventional cell.", "The remaining notes are on the crystal's structure and ground state.", "The gap in r²SCAN+rVV10 is typically 20 to 30% too narrow, by our tests."], "caution": "The crystal's structure or ground state is in some doubt; see the notes after the results.", "structure": {"cell": {"a": 11.702, "b": 7.568, "c": 3.786, "beta": 94.99}, "sites": [["Hg", "2a", 0, 0, 0], ["C", "8j", 0.0904, 0.4083, 0.9047], ["N", "4g", 0, 0.3185, 0], ["H", "8j", 0.1629, 0.3335, 0.8249], ["Cl", "4i", 0.1631, 0, 0.5436]], "relaxed_in": "r²SCAN+rVV10", "starting_structure": "a measured one from the Crystallography Open Database"}, "values": {"r²SCAN_gap_without_the_coupling_eV": 2.44, "r²SCAN_gap_with_the_coupling_eV": 2.39, "valence_top_at": "Γ", "conduction_bottom_at": "zone-boundary point k = (1, 0, −0.5)", "valence_spin_splitting_meV": 0, "valence_spin_splitting_coefficient_α_eV_Å": 0, "conduction_spin_splitting_meV": 0, "conduction_spin_splitting_coefficient_α_eV_Å": 0}, "ground_state": {"method": "r²SCAN+rVV10", "program": "dft", "energy_above_hull_meV_per_atom": 259, "magnetic_order": "none"}, "notes_on_the_results": {"notes": ["Without the coupling, neither edge is a threefold level that lies clear of the other bands, so no split-off energy is given.", "The remaining notes are on the crystal's structure and ground state.", "Its volume ends 6% smaller than in the measured structure from which it began. The calculation leaves out thermal and zero-point expansion.", "Learned potentials relaxed some other structures of this formula and put them higher, and DFT didn't calculate them, so one may still be lower."]}, "run_times": {"this_property": ["r²SCAN single point, 2 runs (13 atoms): 7 s (54 k-points) and 10 s (240 k-points) on 4 vCPUs (AMD EPYC).", "r²SCAN single point with band energies (13 atoms, 54 k-points, bands at 118 k-points): 7 s on 16 vCPUs (AMD EPYC).", "r²SCAN single point with band energies, 2 runs (13 atoms, 54 k-points): 8 s (bands at 22 k-points) and 9 s (bands at 15 k-points) on 4 vCPUs (AMD EPYC).", "r²SCAN+SOC single point with band energies (13 atoms, 54 k-points, with a search for the band edges over many further k-points): 14 s on 16 vCPUs (Intel Xeon).", "Together these used 7.9 vCPU-minutes."]}}